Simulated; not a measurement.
{"formula": "Mg3PdBi", "space_group": "P2_1/m", "property": "optical response and colour of a metal", "method": {"name": "r²SCAN", "program": "dft", "known_error": "In our tests on 21 metals, its reflectance near 633 nm missed the measured one by 4 percentage points in the median, but by 19 to 28 in copper, TiN and AuAl₂, and in an earlier test by 38 in VN."}, "notes": ["The spectrum is that of independent particles, without local fields or spin–orbit coupling. The free electrons' damping isn't calculated, but taken as 0.1 eV. The transitions between bands are smeared by 0.1 eV, and their lifetimes, which would smooth peaks and dips, are left out.", "A reflectance is a flat surface's at normal incidence, and the colour is that of its mirror reflection in daylight. They and ε are means over polarisations. The film is free-standing and has that mean ε, and the sunlight is AM1.5G. The sphere is far smaller than the wavelength, and a value for a range is a mean over photon energy. The dip is the lowest clear local minimum from 390 to 750 nm, and its place is only rough.", "The lowest plasmon is taken as the first energy at which ε₁ rises through zero with an ε₂ under 2, or under 5 if that zero is sharp. The strongest peak of energy loss can lie far higher. Over 8 eV ε₁ often grazes zero, so the plasmon can be many eV wide, and another zero could have counted. Its energy hasn't been tested against measurement."], "values": {"unscreened_plasma_energy_of_free_electrons_eV": 3.84, "least_unscreened_plasma_energy_over_polarisations_eV": 2.84, "polarisation_of_plasmon_and_onset": "in the direction in which the crystal conducts best", "lowest_plasmon_eV": 12.55, "interband_onset_eV": null, "reflectance_percent": {"450 nm": 53, "550 nm": 57, "633 nm": 57, "650 nm": 57}, "permittivity_at_633_nm": {"ε1": 0.71, "ε2": 25}, "dip_in_reflectance": {"wavelength_nm": 440, "reflectance_percent": 52}, "interband_ε2": {"0.5 eV": 31, "0.75 eV": 21, "1 eV": 23, "1.25 eV": 21, "1.5 eV": 23, "2 eV": 24, "3 eV": 16, "5 eV": 5.3}, "colour_CIELAB": {"L*": 80, "a*": -2, "b*": 3, "C*": 3}, "sunlight_absorbed_by_an_opaque_piece_percent": 44, "daylight_through_a_10_nm_film_percent": 20, "width_of_hyperbolic_range_eV": 0.0, "absorption_of_a_small_sphere_in_water_um2_per_um3": {"400 to 700 nm": 14, "700 to 1350 nm": 5.2}, "mean_interband_ε2_from_800_to_2500_nm": 23}, "structure": {"cell": {"a": 7.055, "b": 4.483, "c": 7.093, "beta": 103.05}, "sites": [["Mg", "2e", 0.1481, 0.25, 0.0274], ["Mg", "2e", 0.258, 0.25, 0.4595], ["Mg", "2e", 0.7977, 0.25, 0.2598], ["Pd", "2e", 0.973, 0.25, 0.6547], ["Bi", "2e", 0.6106, 0.25, 0.794]], "relaxed_in": "r²SCAN", "starting_structure": "a calculated one from the Alexandria database"}, "ground_state": {"method": "r²SCAN", "program": "dft", "energy_above_hull_meV_per_atom": 90, "magnetic_order": "none"}, "notes_on_the_results": {"notes": ["The free electrons' plasma energy is 3.84 eV (4.4 at 33° from a, 4.1 along b and 2.8 at 20° from c). The plasmon is given for light polarised in the direction in which the crystal conducts best. That polarisation's ε₁ first rises through zero at 1.27 eV, but with an ε₂ of 23 that is too damped to count as a plasmon. The lowest zero that is sharp, or has little loss, is the plasmon at 12.55 eV.", "Up to 8 eV, the mean ε₂ of the transitions between bands has a local peak of 27 at 1.8 eV. For light polarised in the direction in which the crystal conducts best, the ε₂ of the transitions between bands is already over 1 at 0.3 eV, the lowest energy that is looked at, so no onset is given. A clear window, in which it stays under 1 just above the plasmon, is looked for only where the plasmon lies under 5 eV.", "At 633 nm, by axis, ε is −0.82 + 30i along a, 1.4 + 22i along b and 1.5 + 25i perpendicular to the ab plane. Depending on the polarisation, the reflectance runs from 54 to 60%, a contrast of 6 points.", "The absorption of a small sphere of it in water has no strong, clear peak between 0.5 and 5 eV, but rises to 100 μm² per μm³ by 5 eV. The sphere's plasmon needs ε₁ near −3.5 and a small ε₂.", "From 0.57 eV to 1.28 eV, ε₁ is negative for one polarisation and positive for another, and that is the widest of several such stretches. But to count as hyperbolic it has to be larger in size than ε₂ in both, and no such range is 0.05 eV wide. Within that stretch it comes nearest at 0.77 eV, where ε is −11 + 19i along b and 13 + 20i at 19° from c."]}, "run_times": {"this_property": ["r²SCAN single point with independent-particle optics (10 atoms, 280 k-points, 140-point k-mesh for the optics, 136 bands, k·p interpolation between the k-points): 42 s on 16 vCPUs (AMD EPYC)."]}}